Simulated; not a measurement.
{"formula": "ScTiRh2", "space_group": "P4/mmm", "property": "electric field gradients and quadrupole couplings", "method": {"name": "r²SCAN", "program": "dft", "known_error": "In our tests on 74 crystals, 83 quadrupole couplings of various elements lay typically 10% from the measured ones, and within 25% four times in five, though small ones can be far off."}, "notes": ["The gradients are for atoms at rest. Vzz is the tensor's principal value of largest size. A coupling is the size of eQVzz/h, for the isotope's tabulated quadrupole moment Q (Stone, IAEA, INDC(NDS)-0833, 2021)."], "caution": "Some of these results are doubtful; see the notes after them.", "structure": {"cell": {"a": 4.501, "c": 3.083}, "sites": [["Sc", "1a", 0, 0, 0], ["Ti", "1c", 0.5, 0.5, 0], ["Rh", "2e", 0, 0.5, 0.5]], "relaxed_in": "r²SCAN", "starting_structure": "a calculated one from the Alexandria database"}, "values": {"sites": {"Sc": {"Vzz_1e21_V_per_m2": 1.34, "asymmetry": 0.0, "Vzz_axis": "along c", "isotope": "45Sc", "quadrupole_coupling_size_MHz": 7.11, "highest_NQR_line_MHz": 1.52}, "Ti": {"Vzz_1e21_V_per_m2": -0.53, "asymmetry": 0.0, "isotope": "49Ti", "quadrupole_coupling_size_MHz": 3.19, "highest_NQR_line_MHz": 0.684}, "Rh": {"Vzz_1e21_V_per_m2": 2.63, "asymmetry": 0.39}}}, "ground_state": {"method": "r²SCAN", "program": "dft", "energy_above_hull_meV_per_atom": 47, "magnetic_order": "none"}, "notes_on_the_results": {"notes": ["At Ti and Rh, a coarser mesh of k-points may change the gradient by up to a quarter, or by 0.04 × 10²¹ V/m² where it is small."]}, "run_times": {"this_property": ["r²SCAN single point with electric field gradients (4 atoms, 16,200 k-points): 43 s on 16 vCPUs (Intel Xeon).", "r²SCAN single point with electric field gradients (4 atoms, 6,084 k-points): 26 s on 4 vCPUs (Intel Xeon).", "Together these used 13 vCPU-minutes."]}}